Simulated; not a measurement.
{"material": "P6₃/mmc Zr(0001) on Fm-3m ScAs(100)", "family": "joints between two conductors", "design": {"substrate": "ScAs", "film": "Zr", "fit": 1}, "method": "One abrupt interface between two stoichiometric slabs in vacuum, at 0 K, with the film strained to the substrate. Indices are on the axes of each space group's standard setting. Each crystal was relaxed beforehand in r²SCAN+rVV10 in VASP. The learned potential PET-MAD ranked its faces and endings, and with D3 chose the arrangement, and but for magnetic metals and some other magnets set the film's thinning and inner displacements and each slab's far face, which DFT holds as they are. r²SCAN+rVV10 in our DFT code (PAW, 480 eV, dipole correction) relaxed up to 6 Å on each side of the interface, and the same atoms of each slab alone, for up to three pairs of endings. The values are those of the pair with the highest work of separation less the cost of its two cuts, which is the potential's less what the bare slabs gain in DFT.", "check_against_measurements": {"summary": "The works were compared with published values for 30 pairs. The 6 pairs of solid elements, whose values rest on estimated surface energies, were 0.27 J/m² off (root mean square), but the 24 of a metal on a carbide, nitride or boride, mostly measured as liquid drops and then raised by 28% (the median by which the solid metals' calculated surface energies exceed their liquids' measured surface tensions), were 1.3 J/m² too high on average, and their differences hardly beat predicting none (1.15 against 1.26 J/m²). The work functions of 41 faces, nearly all of elements, were 0.31 eV off, and 0.11 eV too low on average. Works between other compounds, and the distance, are unchecked. About a fifth of the library was added after this comparison: most of its magnets, ordered alloys and semimetals, every crystal of over 24 atoms, and those with Pr, Nd or a noble gas.", "properties": {"work of separation": {"bar": "missed, with an error in a change of 1.18 J/m², against a bar of 0.45 and 1.44 for predicting no change", "least_change_taken_as_resolved": "1.45 J/m²"}, "contact potential": {"bar": "missed, with an error in a change of 0.41 eV, against a bar of 0.30 and 0.82 for predicting no change", "least_change_taken_as_resolved": "0.45 eV"}}}, "warnings": ["Nothing tests how far the two crystals would react in time, or whether this interface could be grown. Other faces, endings or oxygen contents can give very different values."], "caution": "Some of these results are doubtful; see the notes after them.", "substrate": {"formula": "ScAs", "space_group": "Fm-3m", "lattice_lengths_A": [5.47, 5.47, 5.47], "face": "(100)", "cells_in_the_ending": 1, "outer_planes_before_relaxing": "ScAs, ScAs at 2.7 Å", "on_the_relaxed_bare_face": "each element's outermost atom lies at a depth of 0.0 Å for As and 0.2 Å for Sc", "bare_work_function_eV": 4.34}, "film": {"formula": "Zr", "space_group": "P6_3/mmc", "lattice_lengths_A": [3.236, 3.236, 5.14], "face": "(0001)", "cells_in_the_ending": 1, "outer_planes_before_relaxing": "Zr, Zr at 2.6 Å", "note": "The lattice lengths are the unstrained crystal's, and the bare levels the strained film's.", "bare_work_function_eV": 4.4}, "fit": "5 cells of Zr(0001) on 3 of ScAs(100), with [1-100] along [001], in 44.9 Å² and 55 atoms; the film is strained by +1.4% and −2.4% in the plane and +0.2% along its normal", "values": {"work_of_separation_J_per_m2": 2.69, "shortest_distance_across_A": 2.81, "contact_potential_eV": 0.06}, "standard_errors": {}, "definitions": {"work_of_separation_J_per_m2": "The energy to part the interface into two relaxed slabs, with the film still strained.", "shortest_distance_across_A": "The shortest distance between an atom of the substrate and one of the film.", "contact_potential_eV": "The film's work function less the substrate's, on the bare faces that join."}, "search": ["the learned potential PET-MAD, with D3's dispersion, relaxed 32 placings, and has a work of separation of 2.91 J/m² for this one", "ScAs ends, before relaxing and in one cell of its face, in ScAs, ScAs at 2.7 Å", "Zr ends, before relaxing and in one cell of its face, in Zr, Zr at 2.6 Å"], "other_endings": [], "bonding": "shortest distance across 2.81 Å (Zr–As, the film's atom first); contacts within 1.17 times their covalent radii and 0.7 Å of both atoms' shortest: Zr–As 20.1 per nm² at 2.81–3.31 Å, Zr–Sc 15.6 per nm² at 3.14–3.39 Å", "structure": {"cell_A": [[3.868, 3.868, 0.0], [-7.736, 3.868, 0.0], [0.0, 0.0, 38.4]], "symbols": "Sc As Sc As Sc As Sc As Sc As Sc As Sc As Sc As Sc As Sc As Sc As Sc As Sc As Sc As Sc As Zr Zr Zr Zr Zr Zr Zr Zr Zr Zr Zr Zr Zr Zr Zr Zr Zr Zr Zr Zr Zr Zr Zr Zr Zr", "substrate_atoms": 30, "positions_from_the_learned_potential_A": [[-3.87, 3.87, 7.54], [-1.93, 5.8, 7.36], [-1.93, 5.8, 10.15], [-3.87, 3.87, 10.18], [-3.87, 3.87, 12.89], [-1.93, 5.8, 12.89], [-1.93, 5.81, 15.62], [-3.86, 3.86, 15.57], [-3.84, 3.85, 18.15], [-1.93, 5.86, 18.59], [-0.0, 0.0, 7.54], [1.94, 1.94, 7.36], [1.93, 1.94, 10.15], [-0.0, 0.0, 10.18], [0.0, 0.0, 12.89], [1.93, 1.93, 12.89], [-5.8, 5.8, 15.62], [3.87, 3.87, 15.57], [-0.02, 0.02, 18.14], [-5.74, 5.8, 18.58], [-0.0, 3.87, 7.54], [-1.93, 1.94, 7.36], [-1.93, 1.94, 10.15], [-0.0, 3.87, 10.18], [-0.0, 3.87, 12.89], [-1.93, 1.93, 12.89], [-1.94, 1.93, 15.61], [-0.0, 3.87, 15.59], [-0.02, 3.84, 18.17], [-1.99, 1.87, 18.59], [2.13, 3.66, 31.04], [-3.84, 6.95, 28.61], [2.13, 3.65, 26.0], [-3.87, 6.98, 23.45], [2.09, 3.71, 20.81], [-4.06, 2.12, 31.04], [-2.3, 1.54, 28.61], [-4.05, 2.1, 26.0], [-2.32, 1.52, 23.44], [-4.0, 2.06, 20.81], [-0.97, 2.89, 31.04], [0.8, 2.31, 28.61], [-0.96, 2.87, 26.0], [0.85, 2.28, 23.41], [-0.98, 2.86, 21.0], [-6.38, 4.44, 31.04], [-4.62, 3.86, 28.61], [-6.38, 4.42, 26.0], [-4.59, 3.84, 23.45], [-6.29, 4.27, 20.85], [-3.29, 5.21, 31.04], [-1.52, 4.63, 28.61], [-3.28, 5.2, 26.0], [-1.56, 4.69, 23.41], [-3.43, 5.28, 20.87]], "relaxed_positions_A": [[-3.87, 3.87, 7.54], [-1.93, 5.8, 7.36], [-1.93, 5.8, 10.15], [-3.87, 3.87, 10.18], [-3.87, 3.87, 12.89], [-1.93, 5.8, 12.89], [-1.93, 5.8, 15.61], [-3.86, 3.87, 15.59], [-3.83, 3.86, 18.17], [-1.93, 5.87, 18.59], [-0.0, 0.0, 7.54], [1.94, 1.94, 7.36], [1.93, 1.94, 10.15], [-0.0, 0.0, 10.18], [0.0, 0.0, 12.89], [1.93, 1.93, 12.89], [-5.8, 5.8, 15.61], [3.87, 3.87, 15.59], [-0.0, 0.03, 18.17], [-5.73, 5.8, 18.6], [-0.0, 3.87, 7.54], [-1.93, 1.94, 7.36], [-1.93, 1.94, 10.15], [-0.0, 3.87, 10.18], [0.0, 3.87, 12.89], [-1.93, 1.93, 12.89], [-1.93, 1.93, 15.61], [0.0, 3.87, 15.61], [-0.04, 3.83, 18.21], [-1.99, 1.87, 18.67], [2.11, 3.66, 31.12], [-3.86, 6.96, 28.69], [2.12, 3.65, 26.08], [-3.91, 6.98, 23.47], [2.06, 3.69, 20.87], [-4.08, 2.12, 31.12], [-2.31, 1.54, 28.69], [-4.07, 2.1, 26.08], [-2.38, 1.47, 23.5], [-4.04, 2.05, 20.87], [-0.98, 2.89, 31.12], [0.78, 2.31, 28.69], [-0.97, 2.88, 26.08], [0.87, 2.23, 23.47], [-0.99, 2.85, 21.11], [-6.4, 4.44, 31.12], [-4.63, 3.86, 28.69], [-6.39, 4.42, 26.08], [-4.61, 3.8, 23.47], [-6.28, 4.3, 20.92], [-3.3, 5.21, 31.12], [-1.54, 4.64, 28.69], [-3.29, 5.2, 26.08], [-1.6, 4.7, 23.46], [-3.43, 5.32, 20.91]], "largest_force_eV_per_A": 0.021}, "notes_on_the_results": {"warnings": ["ScAs has few states at its Fermi level, which its faces, strain or doping can therefore move, and it's calculated without spin–orbit coupling."]}, "run_times": ["structure search with the learned potential PET-MAD and D3 (55 atoms): 76 s on 16 vCPUs (AMD EPYC).", "r²SCAN+rVV10 relaxation of a slab in our DFT code, 3 runs (25 to 55 atoms): 37 to 116 s each on 16 vCPUs (AMD EPYC).", "r²SCAN+rVV10 single point of a slab in our DFT code (55 atoms): 169 s on 60 vCPUs (Intel Xeon).", "r²SCAN+rVV10 single point of a slab in our DFT code, 2 runs (25 to 30 atoms): 87 to 89 s each on 16 vCPUs (AMD EPYC)."]}